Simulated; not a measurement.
{"formula": "ZnMoO4", "space_group": "P2/c", "property": "lattice thermal conductivity", "of": {"temperature_K": 600}, "method": {"name": "the phonons' Boltzmann equation with three-phonon, four-phonon and isotope scattering, and wave-like tunnelling between branches, on forces from r²SCAN", "program": "The DFT code, phono3py 4.13 and FourPhonon 1.3, with our own scripts for the force constants", "known_error": "In our test of r²SCAN near 300 K on 7 crystals with such strongly damped phonons, it was typically a factor of 1.4 from the measured value, and mostly too low."}, "notes": ["The crystal is taken as perfectly ordered, and any mixing of its elements on one kind of site, as in a solid solution, would usually lower the conductivity, and greatly if their masses differ widely.", "The conductivity is a mean over directions, for the perfect lattice as it is at 0 K, whether or not that survives to this temperature.", "The force constants were fitted to the forces in 118 randomly displaced supercells, with Born charges found by perturbation theory with r²SCAN.", "The strongest bonds set the cubic forces' share, which says little of a loosely held atom.", "The carriers' medians are weighted by the heat that each mode carries, and that of the free path needn't be the product of the other two. These medians follow whichever modes still carry the heat, so more scattering can raise them.", "The carriers' speed along a direction is only its part that way, and the figures that name no direction are of the mean.", "Branches are counted from the lowest at each wavevector.", "The phonons' mesh has 729 wavevectors, and a listed mode's share of the heat is that of all its equivalent wavevectors together. The modes nearest Γ also stand for the longer waves that the mesh misses, so their shares, and those of the lowest frequencies, depend on the mesh. The four-phonon rates are sampled at random, so the lifetime and share of a mode that is scattered mostly that way can be far off.", "Tunnelling between branches is in the conductivity, and is left out of the shares of the heat and of the medians.", "The grains' walls are taken to scatter every phonon. The values by axis within one grain have the bulk crystal's tunnelling.", "An element's sites are numbered in the order in which the structure lists them.", "Wavevectors q are in the reciprocal axes of the conventional cell.", "The remaining notes are on the crystal's structure and ground state.", "The gap in r²SCAN is typically 20 to 30% too narrow, by our tests."], "caution": "Some of these results are doubtful; see the notes after them.", "structure": {"cell": {"a": 4.677, "b": 5.742, "c": 4.869, "beta": 90.12}, "sites": [["Zn", "2e", 0, 0.1873, 0.25], ["Mo", "2f", 0.5, 0.6898, 0.25], ["O", "4g", 0.2444, 0.1233, 0.5942], ["O", "4g", 0.2825, 0.3945, 0.0598]], "relaxed_in": "r²SCAN", "starting_structure": "a calculated one from the Materials Project"}, "values": {"conductivity_W_per_m_K": 2.2, "conductivity_by_axis_W_per_m_K": {"a": 2.2, "b": 1.3, "c": 3.0}, "principal_conductivities_W_per_m_K": [1.3, 2.2, 3.1], "isotopically_pure_conductivity_W_per_m_K": 2.2, "conductivity_in_100_nm_grains_W_per_m_K": 2.0, "conductivity_by_axis_within_one_100_nm_grain_W_per_m_K": {"a": 2.1, "b": 1.2, "c": 2.8}, "frequency_below_which_heat_is_carried_in_100_nm_grains_cm-1": {"50%": 105, "90%": 704}, "percent_of_heat_by_the_lowest_three_branches_in_100_nm_grains": 52, "lattice_thermal_diffusivity_mm2_per_s": 0.62, "isochoric_heat_capacity_MJ_per_m3_K": 3.49, "heat_carriers": {"median_free_path_nm": 2.0, "median_speed_km_per_s": 2.8, "median_lifetime_ps": 0.82, "percent_of_heat_capacity_that_carries_half_the_heat": 2.8}, "heat_carriers_along_the_best_direction": {"median_speed_km_per_s": 2.5, "median_lifetime_ps": 0.82, "percent_of_heat_capacity_that_carries_half_the_heat": 1.9}, "heat_carriers_along_the_worst_direction": {"median_speed_km_per_s": 1.6, "median_lifetime_ps": 1.0, "percent_of_heat_capacity_that_carries_half_the_heat": 0.73}, "frequency_below_which_heat_is_carried_cm-1": {"50%": 96, "90%": 690}, "percent_of_heat_by_frequency_cm-1": {"0 to 100": 51, "100 to 200": 20, "200 to 300": 8, "300 to 400": 5, "400 to 500": 1, "500 to 600": 1, "600 to 700": 3, "700 to 800": 5, "over 800": 5}, "percent_of_heat_by_branch": {"1": 16, "2": 22, "3": 18, "4": 3, "5": 2, "6": 3, "7 to 36": 36}, "modes_that_carry_the_most_heat": [{"branch": 3, "at": "q = (0, 0, 1/9)", "equivalent_wavevectors": 2, "frequency_cm-1": 53, "speed_km_per_s": 6.8, "lifetime_ps": 6.6, "percent_of_heat": 3.5}, {"branch": 3, "at": "q = (1/9, 0, 0)", "equivalent_wavevectors": 2, "frequency_cm-1": 51, "speed_km_per_s": 6.3, "lifetime_ps": 6.2, "percent_of_heat": 2.9}, {"branch": 3, "at": "q = (0, 1/9, 0)", "equivalent_wavevectors": 2, "frequency_cm-1": 37, "speed_km_per_s": 5.6, "lifetime_ps": 5.2, "percent_of_heat": 1.5}, {"branch": 2, "at": "q = (0, 0, 1/9)", "equivalent_wavevectors": 2, "frequency_cm-1": 27, "speed_km_per_s": 3.5, "lifetime_ps": 9.1, "percent_of_heat": 1.3}, {"branch": 3, "at": "q = (0, 1/9, 1/9)", "equivalent_wavevectors": 4, "frequency_cm-1": 61, "speed_km_per_s": 6.0, "lifetime_ps": 1.8, "percent_of_heat": 1.2}, {"branch": 2, "at": "q = (0, 1/9, 1/9)", "equivalent_wavevectors": 4, "frequency_cm-1": 32, "speed_km_per_s": 3.2, "lifetime_ps": 6.4, "percent_of_heat": 1.2}, {"branch": 3, "at": "q = (1/9, 1/9, 0)", "equivalent_wavevectors": 4, "frequency_cm-1": 55, "speed_km_per_s": 5.4, "lifetime_ps": 1.9, "percent_of_heat": 1.1}, {"branch": 2, "at": "q = (1/9, 0, 0)", "equivalent_wavevectors": 2, "frequency_cm-1": 27, "speed_km_per_s": 3.4, "lifetime_ps": 7.1, "percent_of_heat": 1.0}], "heat_capacity_weighted_anharmonic_linewidth_percent_of_frequency": 6.9, "cubic_forces_at_classical_thermal_displacements_percent_of_harmonic": 21, "four_phonon_percent_of_heat_carrying_phonons_scattering": 18, "tunnelling_percent_of_conductivity": 31}, "ground_state": {"method": "r²SCAN", "program": "dft", "energy_above_hull_meV_per_atom": 0, "magnetic_order": "none"}, "notes_on_the_results": {"notes": ["The direction of the lowest principal value lies along b.", "The conductivity would be 17% higher without four-phonon scattering, and 1% lower in the relaxation-time approximation.", "Our own correction for the longest sound waves, which phono3py's mesh samples poorly, gives 7% of the conductivity.", "Tunnelling isn't calculated again for the mean values without four-phonon scattering, with one isotope of each element and in grains, but is held at 0.66 W/(m K).", "By the fitted force constants, the lowest optical mode at Γ is 97 cm⁻¹, moving the atoms mostly along a, with 56% of its kinetic energy on Mo, 32% on Zn and 11% on O; and the lowest mode of the waves that double the cell, at q = (0, 1/2, 0), is 36 cm⁻¹, moving the atoms mostly along a, with 56% of its kinetic energy on Mo, 29% on Zn and 15% on O (11% on O1). Under 40 cm⁻¹ the fit can be off by tens of cm⁻¹, and can hide a weak instability. But a separate calculation by frozen waves gave 19 cm⁻¹ for the lowest mode of the waves that double the cell. So at least one of the two calculations is off there, and the conductivity may be too.", "At 600 K its phonons are strongly damped. Heat then also shifts their frequencies, which is left out, and can change the value by a third or more.", "A separate calculation of its harmonic spectrum, by frozen waves, found no imaginary mode at its own wavevectors."]}, "run_times": {"this_property": ["Drawing of randomly displaced supercells: 2 s on 4 vCPUs (AMD EPYC).", "r²SCAN single point, 38 runs: from 8 s (60 atoms, 2×2×2 k-mesh) to 15 s (60 atoms, 12 k-points) on 16 vCPUs (AMD EPYC), summing to 7.0 min.", "r²SCAN single point, 84 runs: from 9 s (36 atoms, 2×2×2 k-mesh) to 26 s (60 atoms, 6 k-points) on 4 vCPUs (AMD EPYC), summing to 24 min.", "r²SCAN DFPT permittivity and Born charges with their ground state (12 atoms, 108 k-points, further k-points of its own for the field's response): 13 s on 16 vCPUs (AMD EPYC).", "phono3py and FourPhonon, phonon Boltzmann transport with three-phonon scattering and randomly sampled four-phonon processes, after a fit of force constants to given forces (12 atoms, 729 three-phonon q-points): 5.1 min on 16 vCPUs (Intel Xeon).", "Together these used 4.9 vCPU-hours."]}}